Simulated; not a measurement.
{"formula": "BaPr2Sc2O7", "space_group": "P4_2/mnm", "property": "point defect", "of": {"defect": "Pr on Ba's site"}, "method": {"name": "r²SCAN supercell at one k-point, searched from several starting structures in PBEsol, relaxed in VASP, given its energies by single points in our DFT code, corrected for its size, and set against HSE06's band edges, with the 4f electrons of Pr held in the core, as many as Pr³⁺ has", "program": "VASP 6.6.1 for the supercells' structures, with our DFT code for their energies, our DFT code for the band edges and the permittivity, and pydefect 0.10.1 for the correction", "known_error": "This sort of defect wasn't checked systematically, but donors' levels deeper than 0.1 eV were 0.4 eV from measured ones on average, and anion vacancies' 0.6 eV; any level at which the 4f shell of Pr gains or loses an electron is missing, and so is any charge that needs one; formation energies were 0.5 eV off for Schottky and Frenkel pairs, nearly all in halides, and a like calculation of neutral oxygen vacancies was 0.8 eV off. All those tests but the oxygen vacancies' had VASP's energies for the supercells, and not our DFT code's. The cells weren't relaxed again in our DFT code, which would usually change the energies only slightly."}, "notes": ["Charges from +1 to −1 were calculated, in a supercell of 192 atoms whose images lie 11.6 Å apart. There, at one mean-value k-point, away from Γ, VASP relaxed ten defect structures with PBEsol, and then, with r²SCAN, the best at each charge that the defect held. A relaxation stops, often at its first step in the second functional, once it is predicted to gain under 4 meV more in the first or 8 meV in the second, and that gain is counted. One that runs out of steps may have up to 50 meV left. The size correction (after Kumagai and Oba) uses a static permittivity of 21.", "Aligned by the mean electrostatic potential, HSE06's valence-band top lies 0.71 eV below r²SCAN's, and its conduction-band bottom 0.33 eV above r²SCAN's, whose gap is 4.13 eV with the supercell's settings. The 4f electrons of Pr are held in the core, so any band edge, level or trapping that they would bring is left out. Unless it is said below, a deep level stays put while those edges move, so its depth changes by that edge's shift.", "The competing phases have Pr only as trivalent, so a real phase with another valence could raise the defect's least cost.", "The remaining notes are on the crystal's structure and ground state.", "Pr is calculated as trivalent, with its 4f electrons held in the core, so their moment and levels are left out. Its PAW file is pslibrary's, regenerated with an added f projector that was set by agreement with VASP.", "Pr's filled 4f level can really lie above the anions' bands, and narrow the gap greatly.", "The gap in r²SCAN is usually too narrow, unless a real 4f level lies inside it."], "caution": "Some of these results are doubtful; see the notes after them.", "values": {"host_band_gap_eV": 5.18, "stable_charges": [1, 0], "further_charges_may_be_stable": true, "transition_levels": [{"charges": "+1/0", "above_valence_band_eV": 5.15, "below_conduction_band_eV": 0.03, "kind": "shallow donor"}], "formation_energy_with_fermi_level_at_valence_band_top_eV": {"+1": -3.52, "0": 1.63}, "formation_energy_with_fermi_level_in_mid_gap_eV": -0.94, "growth_for_these_energies": {"favours_the_defect": "most", "chemical_potentials_from_elements_at_0_K_eV": {"Pr": 0.0, "Ba": -0.07}, "in_equilibrium_with": ["elemental Pr", "solid PrScO₃ from the Materials Project", "solid Pr₂O₃ from the Materials Project"]}, "opposite_growth": {"chemical_potentials_from_elements_at_0_K_eV": {"Pr": -7.4, "Ba": -4.42}, "in_equilibrium_with": ["O₂ gas at 1000 K and 1 bar", "solid Ba₃Sc₂O₆ from OQMD"], "adds_to_formation_energy_eV": 3.05}}, "structure": {"cell": {"a": 5.812, "c": 20.51}, "sites": [["Ba", "4f", 0.2408, 0.2408, 0], ["Pr", "8j", 0.2278, 0.2278, 0.1836], ["Sc", "8j", 0.2436, 0.2436, 0.3996], ["O", "4e", 0, 0, 0.0939], ["O", "4e", 0, 0, 0.3736], ["O", "4g", 0.283, 0.717, 0], ["O", "8h", 0, 0.5, 0.1116], ["O", "8j", 0.3087, 0.3087, 0.2918]], "relaxed_in": "r²SCAN", "starting_structure": "a calculated one from the Materials Project"}, "ground_state": {"method": "r²SCAN", "program": "our DFT code", "energy_above_hull_meV_per_atom": 0, "magnetic_order_without_4f_moments": "none"}, "notes_on_the_results": {"notes": ["The formation energies and levels are from single points in our DFT code with r²SCAN, at the same k-point, on the structures that VASP relaxed: the perfect cell's and the defect's at a charge of +1, and also as the trapped electron distorts it. The elements' energies are our DFT code's too, as the chemical potentials are. The structures, the spins, the orbitals that decide which states count and the band masses are VASP's. So are r²SCAN's own gap and band edges above. Our DFT code holds the 4f electrons of Pr in the core too, with an f projector that was set by agreement with VASP.", "The level (+1/0) is shallow: no deeper state of its electron was found by a search that began in PBEsol, and a hydrogen-like model with a calculated band mass of 0.81 free-electron masses binds it by roughly 0.025 eV.", "At a charge of +1, it has 12 O at 2.42 to 3.44 Å, where Ba had 12 O at 2.76 to 3.36 Å.", "At a charge of −1 the extra electrons spread widely from each of the search's usual starting structures that settled in PBEsol, whose conduction band lies too low. So four distorted starting structures were relaxed again at a k-point where that band lies 0.49 eV higher. None gave a settled structure with those electrons localised in the gap. A DX centre isn't ruled out.", "O₂ is taken as no richer than at 1000 K and 1 bar, and all else is at 0 K. With the Fermi level less than 3.52 eV above the valence-band top its energy is below zero, so it would form until it had pushed the Fermi level back.", "Only the nearest neighbours are listed, so longer bonds may be left out. HSE06 often makes so wide a gap too narrow, by a few tenths of an eV or, in the widest, by over 2 eV, so levels may lie further from one edge or both than is given, and one just inside the true gap may be missed. The edges' error also passes into the formation energies of charged states, and of those with a shallow or localised carrier."]}, "run_times": {"this_property": ["Our DFT code, r²SCAN single point (48 atoms, 16 k-points): 26 s on 4 vCPUs (AMD EPYC).", "Our DFT code, HSE06 single point with band energies (48 atoms, 16 k-points, bands at 1 k-point): 3.0 min on 32 vCPUs (Intel Xeon).", "Our DFT code, r²SCAN single point with band energies (48 atoms, 36 k-points, bands at 4 k-points): 16 s on 16 vCPUs (AMD EPYC).", "Our DFT code, r²SCAN DFPT Γ-point phonons, permittivity and Born charges with their ground state (48 atoms, 16 k-points, 16-point k-mesh for the field's response in a reduced basis): 40 min on 16 vCPUs (AMD EPYC).", "pydefect, finite-size charge corrections, 15 runs: 3 to 13 s each on 4 vCPUs, summing to 66 s.", "Our DFT code, r²SCAN single point, 3 runs (192 atoms, 1 k-point): from 57 s (charged cell) to 2.3 min on 16 vCPUs (Intel Xeon), summing to 4.9 min.", "Our DFT code, r²SCAN single point with band energies (48 atoms, 36 k-points, bands at 14 k-points): 17 s on 16 vCPUs (Intel Xeon).", "Its runs, timed or not, include those on the perfect crystal, and any on an element, but not those behind its hull of competing phases."]}}